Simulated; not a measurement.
{"formula": "Cs2Sc2USe6", "space_group": "C2/m", "property": "refractive index and optical absorption", "method": {"name": "r²SCAN+rVV10 by independent particles, moved to HSE06's gap, without excitons, local fields, phonons or spin–orbit coupling", "program": "dft", "known_error": "We have no test on magnets, and in our tests on 54 other crystals with direct gaps over 1.2 eV, it missed the refractive index measured below the gap by 3% on average."}, "notes": ["Spin–orbit coupling, which is left out, splits a partly filled f shell, and may change the gap and this spectrum markedly.", "The onsets share the error of HSE06's gap. We have no test on such magnets, and in our tests on four magnetic dioxides of actinides HSE06 missed the measured gap by 0.3 eV on average.", "The remaining notes are on the crystal's structure and ground state.", "A partly filled 5f shell has several states in r²SCAN, and a calculation can end in one that is up to 0.1 eV per atom above the lowest, with another gap and another ranking of the magnetic orders.", "The ground state's moments on uranium are the spins alone, without the orbital moments that spin–orbit coupling brings. The real moments on uranium, and their order, may be quite different, or they may vanish.", "r²SCAN puts the filled 5f levels of uranium too high and the empty ones too low, so the real gap may be much wider than r²SCAN's.", "With spin–orbit coupling a gap in r²SCAN+rVV10 is usually too narrow, so it needn't be nearer the real one than the gap without.", "r²SCAN+rVV10 can choose the wrong magnetic order, or give one to a crystal that really has none."], "caution": "Some of these results are doubtful; see the notes after them.", "values": {"refractive_index_at_long_wavelengths": 2.23, "electronic_permittivity": 4.96, "refractive_index_at_589_nm": 2.35, "refractive_index_at_589_nm_by_polarisation": {"perpendicular to the ab plane": 2.19, "at 18° from b": 2.42, "at 18° from a": 2.43}, "birefringence_at_long_wavelengths": 0.171, "birefringence_at_589_nm": 0.238, "abbe_number": null, "onset_of_direct_absorption_at_1_per_μm_eV": 2.61, "onset_above_band_gap_eV": 0.02, "onset_of_direct_absorption_at_10_per_μm_eV": 3.68, "direct_absorption_at_589_nm_per_μm": 0, "efficiency_of_an_ideal_solar_cell_0.5_μm_thick_by_direct_absorption_percent": 7.2}, "structure": {"cell": {"a": 6.964, "b": 12.02, "c": 8.744, "beta": 104.99}, "sites": [["Cs", "4g", 0, 0.166, 0], ["Sc", "4h", 0, 0.3343, 0.5], ["U", "2c", 0, 0, 0.5], ["Se", "4i", 0.2883, 0, 0.3199], ["Se", "8j", 0.2314, 0.1711, 0.6785]], "relaxed_in": "r²SCAN+rVV10", "starting_structure": "a calculated one from the Alexandria database"}, "ground_state": {"method": "r²SCAN+rVV10", "program": "dft", "energy_above_hull_meV_per_atom": 0, "magnetic_order": "antiferromagnetic", "kind_of_order_is_decided_in_this_method": false}, "notes_on_the_results": {"notes": ["Every transition is moved up by 1.67 eV, which makes the least direct gap 2.60 eV, as in HSE06. That is also its band gap, to within 0.02 eV.", "The transition across r²SCAN+rVV10's least direct gap is forbidden or nearly so: its Kane energy 2|p|²/m is under 0.01 eV. The first transition at that point whose mean Kane energy is 1 eV or more lies 1.87 eV higher.", "Some polarisation reaches 1 per μm at 2.60 eV, and at 3.11 eV all of them do, a spread of 0.52 eV. The first polarisation lies at 34° from a and the last at 23° from c, 89° apart. In between, the strongest absorption falls back to 0.22 per μm, at 2.79 eV.", "Up to 10 eV, the mean ε₂, smoothed by 0.1 eV, has peaks of 1.0 at 3.3 eV, 8.1 at 4.8 eV, 6.2 at 6.9 eV and 5.7 at 8.6 eV.", "The mean index rises by 0.1309 from 656 to 486 nm, for an Abbe number of 10.3, which doesn't count, since the crystal absorbs at or near those wavelengths.", "Sunlight (AM1.5G) offers 5.2 mA/cm² above the band gap of 2.59 eV, of which a film 500 nm thick on a mirror, with no reflection at its front, absorbs 3.4. With only the radiative loss of a perfect absorber with that gap, a film's efficiency would be 7.2%. That is as uncertain as the absorption near the edge.", "The shift exceeds the gap that it corrects, so the strength of the absorption near the edge is uncertain. Where that absorption is strong, the index is uncertain too, even at long wavelengths. In a magnet one shift for all transitions is crude, and those within an ion's own shell, which colour many such crystals, are missing. With uranium, spin–orbit coupling could lower the edge by anything from almost nothing to about 1.2 eV, and no value from this spectrum is corrected for that. If p, d or f levels of uranium form a band edge, spin–orbit coupling mixes them, which can brighten a weak or forbidden transition, though not one that parity forbids, and can shrink the spread between polarisations. r²SCAN+rVV10 misplaces the f levels of uranium, so the transitions from or to them are unreliable.", "The remaining notes are on the crystal's structure and ground state.", "The magnetic order is undecided, since the orders that were compared may have ended in different structures or states.", "The ground state's band edges weren't searched for again with spin–orbit coupling, so its gap with that may be too wide."]}, "run_times": {"this_property": ["HSE06 single point with band energies, with its SCF unconverged, 2 runs (22 atoms, 12 k-points, bands at 8 k-points, spin-polarised): 4.8 to 7.7 min each on 32 vCPUs (Intel Xeon).", "PBEsol+U single point, 2 runs (22 atoms, 6 k-points, spin-polarised): 47 s to 7.5 min each on 4 vCPUs (Intel Xeon).", "PBEsol+U search for the lowest filling of the orbitals (22 atoms, 6 k-points, spin-polarised, light settings): 12 min on 4 vCPUs (Intel Xeon).", "HSE06 single point with band energies (22 atoms, 12 k-points, bands at 8 k-points, spin-polarised): 63 min on 32 vCPUs (Intel Xeon).", "r²SCAN+rVV10 single point with independent-particle optics, with its SCF unconverged, 2 runs (22 atoms, 64 k-points, spin-polarised): 5.1 min (1 k-point for the optics, 80 empty bands) and 6.0 min (166 empty bands) on 16 vCPUs (AMD EPYC).", "r²SCAN+rVV10 single point with independent-particle optics, 2 runs (22 atoms, 64 k-points, spin-polarised): 19 min (1 k-point for the optics, 80 empty bands) and 1.8 h (166 empty bands, k·p interpolation between the k-points) on 32 vCPUs (Intel Xeon).", "Together these used 113 vCPU-hours."]}}